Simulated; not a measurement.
{"formula": "Rb2SrU2S7", "space_group": "I4/mmm", "property": "magnetic ground state among collinear orders", "method": {"name": "r²SCAN+rVV10", "program": "dft", "known_error": "On compounds of Ce, Yb and the actinides in our tests, it told rightly whether a magnet has a net moment or is an antiferromagnet in 29 of 41, and gave moments to 30 of 43 that have no magnetic order. Its competing phases and elements may have used any of our builds. Put on one zero, their energies agreed within 0.13 meV per atom in nine of ten, but about one magnetic run in fifty ended in another state."}, "notes": ["The moments are spins alone, and a site's is that within a sphere whose radius is about 0.4 of its atom's shortest bond.", "A label such as S2 counts that element's sites, in the structure's order.", "The values with spin–orbit coupling rest on a further run, with no atom moved and the spins started along c. All the others leave it out. A small change in an actinide's spin doesn't show that the coupling matters little.", "A partly filled 5f shell has several states in r²SCAN, and a calculation can end in one that is up to 0.1 eV per atom above the lowest, with another gap and another ranking of the magnetic orders.", "The moments on uranium are the spins alone, without the orbital moment, which opposes the spin and is usually as large or larger. The real moments on uranium, and their order, may be quite different, or they may vanish.", "r²SCAN puts the filled 5f levels of uranium too high and the empty ones too low, so the real gap may be much wider than r²SCAN's.", "With spin–orbit coupling a gap in r²SCAN+rVV10 is usually too narrow, so it needn't be nearer the real one than the gap without."], "caution": "Some of these results are doubtful; see the notes after them.", "structure": {"cell": {"a": 5.185, "c": 26.44}, "sites": [["Rb", "4e", 0, 0, 0.1842], ["Sr", "2a", 0, 0, 0], ["U", "4e", 0, 0, 0.4025], ["S", "2b", 0, 0, 0.5], ["S", "4e", 0, 0, 0.3097], ["S", "8g", 0, 0.5, 0.0853]], "relaxed_in": "r²SCAN+rVV10", "starting_structure": "a calculated one from the Alexandria database"}, "values": {"magnetic_order": "antiferromagnetic", "kind_of_order_is_decided_in_this_method": false, "net_moment_μB_per_formula_unit": 0.0, "site_moments_μB": {"U": [1.15, -1.15], "S2": [0.06, -0.06]}, "with_spin_orbit": {"sizes_of_spin_moments_μB": {"U": 1.05}}, "without_it_on_the_same_k_points": {"sizes_of_spin_moments_μB": {"U": 1.15}}, "list_of_orders_from_another_structure_or_filling": [{"order": "the ground state's order (spins opposed in all of the U–U pairs at 5.15 Å, all at 5.19 Å and half at 8.84 Å)", "energy_meV_per_magnetic_atom": -287}, {"order": "spins opposed in all of the U–U pairs at 5.15 Å, half at 5.19 Å and half at 8.84 Å", "energy_meV_per_magnetic_atom": -283}, {"order": "spins opposed in all of the U–U pairs at 5.15 Å, none at 5.19 Å and all at 8.84 Å", "energy_meV_per_magnetic_atom": -280}, {"order": "spins opposed in all of the U–U pairs at 5.15 Å, none at 5.19 Å and none at 8.84 Å", "energy_meV_per_magnetic_atom": -280}, {"order": "parallel spins", "energy_meV_per_magnetic_atom": 0}]}, "ground_state": {"method": "r²SCAN+rVV10", "program": "dft", "energy_above_hull_meV_per_atom": 69}, "notes_on_the_results": {"notes": ["By their coarse meshes of k-points, the list's energies can be several meV off.", "The runs in the list of orders had another structure, spin state or filling of the orbitals than the ground state, so their energies don't measure the coupling of its spins.", "Spins are opposed in all of the U–U pairs at 5.16 Å and in all at 5.19 Å. The pairs that S bridges at over 140° are U–S–U at 5.16 Å (180°) and 5.19 Å (166°), all opposed.", "This is the lowest state found from ten collinear starts. The list's distances and energies, per U, are from rougher runs with fewer k-points, on the structure relaxed from parallel spins. With the two compared states relaxed and with the full k-points, this state lies 287 meV per U below parallel spins. The list leaves out further states, from −275 up. In the list, the state at 0 is a metal.", "Its orders lie further apart than couplings of spins could put them, mostly by their fillings of the 5f orbitals, so the order is in doubt."]}}